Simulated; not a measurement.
{"formula": "La4B2N5", "space_group": "C2/m", "property": "plasma frequency and Fermi velocity", "method": {"name": "r²SCAN", "program": "The DFT code and BoltzTraP2 26.3.1", "known_error": "In our tests on 28 metals, its plasma frequencies missed the measured ones by 13% in the median and were mostly too high, most of all in the magnets Fe and FeSn, at 1.7 and 2.6 times the measured."}, "notes": ["BoltzTraP2 interpolated the bands from 352 irreducible k-points. The sums over the Fermi surface are at 300 K, without spin–orbit coupling. The plasma frequency is Drude's, unscreened. All electrons are taken to have one mean free path λ, which isn't calculated. Correlations that make electrons heavier are left out."], "values": {"plasma_frequency_eV": 1.98, "rms_fermi_velocity_1e5_m_per_s": 4.54, "resistivity_times_mean_free_path_1e-16_ohm_m2": 57.8, "lowest_plasma_frequency_eV": 1.04, "highest_plasma_frequency_eV": 2.79, "resistivity_times_mean_free_path_along_best_axis_1e-16_ohm_m2": 29.3, "resistivity_times_mean_free_path_along_worst_axis_1e-16_ohm_m2": 184}, "structure": {"cell": {"a": 12.646, "b": 3.681, "c": 9.173, "beta": 129.52}, "sites": [["La", "4i", 0.0765, 0, 0.3435], ["La", "4i", 0.3121, 0, 0.8857], ["B", "4i", 0.4115, 0, 0.3901], ["N", "2a", 0, 0, 0], ["N", "4i", 0.2998, 0, 0.4003], ["N", "4i", 0.3829, 0, 0.2063]], "relaxed_in": "r²SCAN", "starting_structure": "a calculated one from the Materials Project"}, "ground_state": {"method": "r²SCAN", "program": "dft", "energy_above_hull_meV_per_atom": 0, "magnetic_order": "none"}, "notes_on_the_results": {"notes": ["The plasma frequency is 2.79 eV along b, 1.70 at 6° from a and 1.04 at 6° from the normal to the ab plane, with a root mean square of 1.98. On their own k-mesh, these sums have 0.11 states per eV and atom at the Fermi level.", "The resistivity times λ is 29.3 × 10⁻¹⁶ Ω m² along b, 80.9 at 9° from a and 184 at 9° from the normal to the ab plane, with a harmonic mean of 57.8."]}, "run_times": {"this_property": ["r²SCAN single point with band energies, 3 runs (11 atoms, 288 k-points): from 10 s (bands at 137 k-points) to 16 s (bands at 320 k-points) on 16 vCPUs (AMD EPYC), summing to 40 s.", "BoltzTraP2, band interpolation and Boltzmann transport, 2 runs (11 atoms, 2 bands): 2 s (352 irreducible k-points) and 3 s (137 irreducible k-points) on 4 vCPUs (AMD EPYC).", "Together these used 11 vCPU-minutes."]}}